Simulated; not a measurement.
{"formula": "Nb2VSe4", "space_group": "C2/m", "property": "magnetic moments under pressure", "method": {"name": "r²SCAN, from cells of slightly less and more volume with the shape and atoms relaxed, at 0 K", "program": "dft", "known_error": "In our tests of r²SCAN on three strongly magnetic metals, the net moment's fall with pressure was within 12% of the measured one in two of them, but three times too small in YFe₂, and in 29 crystals whose d ln m/d ln V was 1 or more, another meta-GGA found no magnetic order in half, and typically differed by a factor of two in the rest."}, "notes": ["The remaining notes are on the crystal's structure and ground state.", "Without a U, r²SCAN can turn an insulating sulfide or selenide with moments into a metal, as r²SCAN did GaV₄S₈ in our tests, though most such metals had no gap in HSE06 either.", "r²SCAN can give a metal moments that are too large, or that the real one lacks, and can choose the wrong order."], "caution": "The crystal's structure or ground state is in some doubt; see the notes after the results.", "values": {"log_moment_slope_with_log_volume": 0.84, "hydrostatic_bulk_modulus_GPa": 85.0}, "structure": {"cell": {"a": 13.822, "b": 3.533, "c": 6.338, "beta": 115.88}, "sites": [["Nb", "4i", 0.2563, 0, 0.321], ["V", "2a", 0, 0, 0], ["Se", "4i", 0.1024, 0, 0.447], ["Se", "4i", 0.3632, 0, 0.022]], "relaxed_in": "r²SCAN", "starting_structure": "a calculated one from the Materials Project"}, "ground_state": {"method": "r²SCAN", "program": "dft", "energy_above_hull_meV_per_atom": 16, "magnetic_order": "antiferromagnetic"}, "notes_on_the_results": {"notes": ["With 2% less and more volume (steps of 0.02 in ln V), and the shape and atoms relaxed, in the same magnetic order, the pressure changes by +1.80 and −1.60 GPa, which is a bulk modulus of 85.0 GPa. Each 1% of volume changes a by 0.41%, b by 0.30% and c by 0.33%, and the angles too.", "The integral of the spin density's size, which is 0.42 μB per atom, changes by −1.64% when squeezed and by +1.72% when stretched, so d ln m/d ln V is 0.84.", "The remaining notes are on the crystal's structure and ground state.", "In its magnetic order, a distortion shifts atoms by up to 0.01 Å, which is averaged out in the structure that is given."]}, "run_times": {"this_property": ["r²SCAN relaxation in a fixed cell, 9 runs (14 atoms, 336 k-points, spin-polarised): from 66 s (3 steps) to 2.3 min (5 steps) on 16 vCPUs (AMD EPYC), summing to 14 min."]}}